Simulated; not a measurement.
{"formula": "RbKTl2Te2", "space_group": "P-3m1", "property": "refractive index and optical absorption", "method": {"name": "r²SCAN+rVV10 by independent particles, moved to HSE06's gap, without excitons, local fields, phonons or spin–orbit coupling", "program": "dft", "known_error": "In our tests on 54 crystals with direct gaps over 1.2 eV, it missed the refractive index measured below the gap by 3% on average, while Abbe numbers were about a quarter too high, and absorption near the edge was often only half the measured."}, "notes": ["If p, d or f levels of Tl and Te form a band edge, spin–orbit coupling mixes them, which can shrink the spread between polarisations.", "The onsets share the error of HSE06's gap. In our tests on 56 compounds of Tl, Pb or Bi, HSE06 without spin–orbit coupling missed the measured gap by 0.5 eV on average, and was usually too wide.", "Coordinates of k are in the reciprocal axes of the conventional cell.", "The remaining notes are on the crystal's structure and ground state.", "The gap in r²SCAN+rVV10 is typically 20 to 30% too narrow, by our tests.", "With spin–orbit coupling a gap in r²SCAN+rVV10 is usually too narrow, so it needn't be nearer the real one than the gap without."], "caution": "Some of these results are doubtful; see the notes after them.", "structure": {"cell": {"a": 5.748, "c": 7.512}, "sites": [["Rb", "1a", 0, 0, 0], ["K", "1b", 0, 0, 0.5], ["Tl", "2d", "1/3", "2/3", 0.277], ["Te", "2d", "1/3", "2/3", 0.7329]], "relaxed_in": "r²SCAN+rVV10", "starting_structure": "a calculated one from the Alexandria database"}, "values": {"refractive_index_at_long_wavelengths": 2.9, "electronic_permittivity": 8.43, "refractive_index_at_589_nm": 3.69, "refractive_index_at_589_nm_by_polarisation": {"across c": 3.64, "along c": 3.8}, "birefringence_at_long_wavelengths": 0.095, "birefringence_at_589_nm": 0.154, "abbe_number": null, "onset_of_direct_absorption_at_1_per_μm_eV": 2.07, "onset_above_band_gap_eV": 0.4, "onset_of_direct_absorption_at_10_per_μm_eV": 2.47, "direct_absorption_at_589_nm_per_μm": 1.8, "efficiency_of_an_ideal_solar_cell_0.5_μm_thick_by_direct_absorption_percent": 15.9}, "ground_state": {"method": "r²SCAN+rVV10", "program": "dft", "energy_above_hull_meV_per_atom": 23, "magnetic_order": "none"}, "notes_on_the_results": {"notes": ["Every transition is moved up by 0.22 eV, which makes the least direct gap 2.06 eV, as in HSE06. The band gap in HSE06 is 1.67 eV, and without phonons nothing is absorbed between the two.", "The transition across r²SCAN+rVV10's least direct gap, at a point near k = (0.32, 0.3, 0.5), is allowed: its Kane energy 2|p|²/m is 1.07 eV, as a mean over polarisations (0.02 across c and 3.2 along c). Another strong transition lies only 0.13 eV higher, and isn't counted.", "Some polarisation reaches 1 per μm at 2.06 eV, and at 2.37 eV all of them do, a spread of 0.31 eV. By axis, it is first reached at 2.37 eV across c and 2.06 eV along c.", "Up to 9 eV, the mean ε₂, smoothed by 0.1 eV, has peaks of 14 at 2.8 eV, 19 at 3.4 eV, 3.5 at 5.7 eV and 4.1 at 6.9 eV.", "Light of 589 nm lies above the direct gap, so the index there is the real part of a complex one, which we haven't tested and which can change fast with the wavelength. The mean index rises by 1.2982 from 656 to 486 nm, for an Abbe number of 2.1, which doesn't count, since the crystal absorbs at or near those wavelengths.", "Sunlight (AM1.5G) offers 23.4 mA/cm² above the band gap of 1.67 eV, of which a film 500 nm thick on a mirror, with no reflection at its front, absorbs 12.8 by direct transitions. With only the radiative loss of a perfect absorber with that gap, a film's efficiency would be 15.9%. With so indirect a gap a real film also absorbs with a phonon's help, as silicon does, and could be far more efficient.", "Spin–orbit coupling, which is left out, narrows the least direct gap by 0.65 eV, and may move the onsets by as much. The absorption at 589 nm could then be much stronger. A solar cell's efficiency could be far from this one."]}, "run_times": {"this_property": ["HSE06 single point with band energies (6 atoms, 100 k-points, bands at 8 k-points): 42 s on 16 vCPUs (Intel Xeon).", "r²SCAN+rVV10 single point with independent-particle optics (6 atoms, 100 k-points, 76 bands, k·p interpolation between the k-points): 39 s on 4 vCPUs (Intel Xeon).", "r²SCAN+rVV10 single point with independent-particle optics (6 atoms, 100 k-points, 1 k-point for the optics, 13 empty bands): 19 s on 4 vCPUs (Intel Xeon).", "Together these used 15 vCPU-minutes."]}}